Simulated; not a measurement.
{"formula": "Zr2TiN", "space_group": "Immm", "property": "barrier to an atom's migration", "of": {"atom": "N", "mechanism": "interstitial", "path": "the easiest that leads in all three directions"}, "method": {"name": "r²SCAN in a supercell, on paths from nudged elastic bands in the learned potential PET-MAD", "program": "The DFT code, with UPET 0.3.1 and ASE 3.30 for the paths", "known_error": ""}, "notes": ["The barrier is the least energy, above the lowest form of one isolated interstitial, at which the hops that were found join into one network in three directions. The energy to make the interstitial, its binding to other defects, and zero-point motion are left out.", "The supercell has 60 atoms and repeats every 10.0 Å, with the crystal's lattice held. The interstitial is neutral, since the crystal is a metal.", "The potential's own figures, the hops' lengths and the size corrections come from structures that the learned potential PET-MAD relaxed and DFT didn't. The potential was trained on r²SCAN.", "Each energy has its own size correction, for the strain between the defect and its periodic copies, which the potential finds in a cell of 300 atoms.", "Within one search, any second potential only recalculates the energies, with no atom moved, and its figures aren't given here.", "The search follows a limited number of forms and hops, and can miss a lower path.", "Fixed settings of the search for hops, unless a run says otherwise: BFGS relaxes the defect's forms to 0.015 eV/Å or for 150 steps, whichever comes first. Each hop is first relaxed halfway along, in up to 5 of the roomiest ways past the atoms in between. Only hops that may bear on a barrier, and a few more, get a band, by one of those ways. Another way gets one only if its middle lies below that band's top, so a lower way can be missed. A band starts with 5 to 9 images between its ends, and has springs of 1 eV/Å² and the improved tangent. FIRE moves it to 0.3 eV/Å or for 25 steps, and then, with its top image climbing and looser limits for the others, to 0.04 eV/Å or for 80 steps. A band that passes a resting place is split there. A top image that hasn't settled is then moved on its own, by BFGS. A hop is given up if its ends relax to other places, if over 0.12 eV/Å is left on its top image, or if an atom jumps over 2.2 Å between images. In a larger cell BFGS relaxes each form and saddle to 0.01 eV/Å or for 110 steps, with a saddle kept from moving along its unstable mode, or along its band if none is found. It counts as lost there if its fastest atom's distance to one of its 4 nearest neighbours changes by over 0.3 Å. Any band still running 120 minutes into the search is stopped, and so is any relaxation at 180 minutes.", "Fixed settings of the denser bands in PET-MAD: up to 12 hops that still have no saddle, and may decide the easiest path or the barrier that was asked for, get such bands from two starts, and keep the lower. Those have 7 to 35 images between their ends, whatever number the run has set, and springs of 5 eV/Å². FIRE moves them whole for up to 250 steps, and only then do their top images climb, by BFGS. They are given up 220 minutes into the search, and in this potential the search's other two limits on time are 180 minutes longer than usual.", "Fixed settings of DFT's correction of a hop: it takes up to 10 quasi-Newton steps, which start from the potential's force constants and move no atom over 0.2 Å. They end once the next is predicted to change the energy by under 0.02 eV, or 0.06 after the last that is allowed, and that change is added. A saddle whose first forces reach 0.15 eV/Å (rms) is also tested by a step off it, if any step is left."], "structure": {"cell": {"a": 3.326, "b": 4.084, "c": 9.965}, "sites": [["Zr", "4i", 0, 0, 0.3471], ["Ti", "2a", 0, 0, 0], ["N", "2d", 0.5, 0, 0.5]], "relaxed_in": "r²SCAN", "starting_structure": "a calculated one from the Alexandria database"}, "values": {"barrier_in_all_three_directions_eV": 3.66, "hops_calculated_in_DFT": [{"between": "two like interstitial sites", "length_Å": 3.37, "direction": "along c", "saddle_above_the_lowest_form_eV": 2.51}, {"between": "two like interstitial sites", "atoms_move_in_step": false, "atoms_move_by_Å": [3.12, 3.12], "saddle_above_the_lowest_form_eV": 3.35}, {"between": "two like interstitial sites", "atoms_move_in_step": false, "atoms_move_by_Å": [3.3, 3.13], "saddle_above_the_lowest_form_eV": 3.66}, {"between": "two like interstitial sites", "atoms_move_by_Å": [3.3, 3.3], "saddle_above_the_lowest_form_eV": 3.83}, {"between": "two like interstitial sites", "length_Å": 3.09, "saddle_above_the_lowest_form_eV": 4.04}], "neighbours_of_the_atom_that_moves_farthest": {"at_the_limiting_saddle": "3 Zr at 2.06 to 2.11 Å and 1 Ti at 2.41 Å", "nearest_other_atom_there": "Zr at 2.42 Å", "nearest_Zr_there_had_they_not_moved": "1.81 to 2.21 Å", "nearest_Zr_when_it_is_on_its_lattice_site": "4 at 2.26 Å"}, "size_correction_in_the_barrier_eV": 0.06, "by_the_learned_potential_alone": {"barrier_in_all_three_directions_eV": 2.73, "energies_along_the_limiting_hop_without_size_correction_eV": [0.0, 0.06, 0.5, 1.43, 1.86, 1.46, 1.06, 0.96, 0.98, 1.6, 2.46, 2.64, 2.44, 2.22, 2.2, 2.32, 2.54, 2.67, 1.94, 0.93, 0.67, 0.64, 0.69, 0.82, 1.15, 1.51, 1.62, 1.69, 1.77, 1.67, 1.49, 1.49, 1.98, 2.25, 1.33, 0.22, 0.0], "limiting_hop_bows_by_Å": 0.2}}, "ground_state": {"method": "r²SCAN", "program": "dft", "energy_above_hull_meV_per_atom": 31, "magnetic_order": "none"}, "notes_on_the_results": {"notes": ["As the potential relaxes it, without DFT, the interstitial is at (0.50, 0.00, 0.17), with 2 Ti at 2.09 Å and 4 Zr at 2.21 to 2.32 Å.", "In the potential, and before any correction for the cell's size, the limiting hop has a resting place on the way, 2.03 eV below the saddle.", "On the potential's interstitial and saddle, r²SCAN found forces of 0.20 eV/Å (rms). Relaxing them in r²SCAN moved atoms by up to 0.29 Å. That took 2 steps for the interstitial and 3 steps for the saddle.", "Of 12 candidate hops, the potential has a finished band for 9. The search dropped 1 of the 12 beforehand, for lying over about 5 eV halfway or for sliding to another resting place. With no correction for the cell's size, it has the limiting hop's top at 2.67 eV. The lowest hops that this calculation left to the potential are one of 3.33 Å along a, with its top at 1.87 eV; one in which 2 atoms move, but not in step, by 3.13 and 3.13 Å, at 2.32 eV; one in which 2 atoms move, but not in step, by 3.13 and 3.12 Å, at 2.42 eV. Those with no finished band include one in which 2 atoms move, by 3.13 and 3.12 Å, whose roughly relaxed middle lies at 3.13 eV.", "The easiest path, which crosses the crystal along a, takes 1.75 eV, by a calculation that rests partly on structures which only the potential PET-OMat relaxed."]}, "run_times": {"this_property": ["The learned potential PET-MAD, relaxations and nudged elastic bands for an interstitial's hops, then single points of the smaller cell in PET-OMat (61 atoms, at least 9 paths, minima and saddles relaxed again with 301 atoms): 4.5 h on 16 vCPUs (AMD EPYC).", "The learned potential PET-MAD, finite-difference Hessian to precondition DFT's steps, 6 runs (61 atoms): 39 to 61 s each on 4 vCPUs (AMD EPYC), summing to 4.9 min.", "r²SCAN single point, 31 runs (61 atoms, 72 k-points): 38 s to 4.3 min each on 16 vCPUs, summing to 62 min.", "Together these used 89 vCPU-hours."]}}